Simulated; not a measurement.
{"formula": "Ca2ZrSi4O12", "space_group": "P2_1/m", "property": "dielectric response", "method": {"name": "r²SCAN perturbation theory, at 0 K", "program": "dft", "known_error": "In our tests against measurements, in r²SCAN, electronic permittivities under 5, in transition metals' compounds, were typically 10% off (4 crystals), and static ones under 20 were 4% off (85, mostly measured at room temperature)."}, "notes": ["The indices and the reflectance, at normal incidence, hold well below the gap and above the vibrations, and the polarisability is by Clausius and Mossotti's relation. A single permittivity is a mean over directions, and the single index and the reflectance follow from the mean electronic permittivity. The principal indices are listed lowest first, and the birefringence is their spread.", "Tensors have x along a and y in the plane of a and b, and a Born tensor is that of the atom at its site's listed position, with a row for each direction of the field. An element's sites are numbered in the structure's order.", "The listed frequencies are harmonic, at Γ and transverse, with each degenerate set given once. Stability away from Γ wasn't calculated.", "The remaining notes are on the crystal's structure and ground state.", "The gap in r²SCAN is typically 20 to 30% too narrow, by our tests."], "structure": {"cell": {"a": 5.329, "b": 13.697, "c": 7.416, "beta": 109.05}, "sites": [["Ca", "2a", 0, 0, 0], ["Ca", "2e", 0.1673, 0.25, 0.3132], ["Zr", "2c", 0, 0, 0.5], ["Si", "4f", 0.4315, 0.6401, 0.8846], ["Si", "4f", 0.4338, 0.6381, 0.3199], ["O", "2e", 0.6301, 0.25, 0.6309], ["O", "2e", 0.6943, 0.25, 0.1917], ["O", "4f", 0.209, 0.5667, 0.3437], ["O", "4f", 0.2147, 0.5636, 0.7586], ["O", "4f", 0.2655, 0.1193, 0.5448], ["O", "4f", 0.2744, 0.1327, 0.1201], ["O", "4f", 0.402, 0.6266, 0.0952]], "relaxed_in": "r²SCAN", "starting_structure": "a calculated one from the Materials Project"}, "values": {"static_permittivity": 9.77, "electronic_permittivity": 2.8, "ionic_permittivity": 6.97, "refractive_index": 1.67, "principal_refractive_indices": [1.667, 1.672, 1.678], "birefringence": 0.011, "reflectance_below_the_gap": 0.063, "electronic_polarisability_Å3_per_formula_unit": 22.9, "static_permittivity_tensor": [[8.3, 0, -0.74], [0, 9.25, 0], [-0.74, 0, 11.8]], "electronic_permittivity_tensor": [[2.81, 0, -0.01], [0, 2.78, 0], [-0.01, 0, 2.8]], "born_charges_e": [{"site": "Ca1", "mean": 2.41, "tensor": [[2.33, 0.24, 0.1], [0.03, 2.25, 0.2], [0.03, 0.23, 2.65]]}, {"site": "Ca2", "mean": 2.4, "tensor": [[2.23, 0, -0.18], [0, 2.73, 0], [-0.02, 0, 2.23]]}, {"site": "Zr", "mean": 5.18, "tensor": [[5.46, 0.3, -0.38], [-0.1, 4.74, -0.28], [-0.16, 0, 5.34]]}, {"site": "Si1", "mean": 3.28, "tensor": [[3.18, 0.15, -0.06], [0.13, 3.3, -0.02], [-0.04, 0.3, 3.35]]}, {"site": "Si2", "mean": 3.48, "tensor": [[3.42, 0.43, 0.21], [-0.06, 3.56, -0.05], [-0.09, -0.07, 3.47]]}, {"site": "O1", "mean": -1.89, "tensor": [[-1.24, 0, -0.09], [0, -3.14, 0], [0.02, 0, -1.3]]}, {"site": "O2", "mean": -1.88, "tensor": [[-1.58, 0, -0.18], [0, -2.83, 0], [-0.25, 0, -1.23]]}, {"site": "O3", "mean": -2.06, "tensor": [[-2.63, -0.97, 0.68], [-0.94, -1.73, 0.35], [0.65, 0.34, -1.83]]}, {"site": "O4", "mean": -2.06, "tensor": [[-1.65, -0.42, -0.47], [-0.49, -1.83, -0.86], [-0.48, -0.84, -2.69]]}, {"site": "O5", "mean": -2.03, "tensor": [[-2.3, -0.86, -0.53], [-0.81, -2.18, -0.06], [-0.56, -0.12, -1.62]]}, {"site": "O6", "mean": -1.77, "tensor": [[-2.21, -0.17, 0.06], [-0.1, -1.71, -0.31], [0.05, -0.27, -1.4]]}, {"site": "O7", "mean": -1.95, "tensor": [[-1.43, -0.16, 0.49], [-0.15, -1.28, 0.07], [0.65, -0.02, -3.13]]}], "infrared_active_frequencies_cm-1": [65, 80, 90, 121, 122, 123, 138, 154, 155, 163, 167, 171, 173, 185, 191, 198, 208, 210, 244, 252, 256, 259, 268, 271, 277, 295, 300, 315, 336, 351, 352, 369, 381, 405, 410, 425, 426, 444, 462, 482, 499, 530, 574, 582, 608, 654, 682, 780, 897, 910, 928, 949, 983, 987, 1021, 1026, 1039, 1054, 1117, 1135], "permittivity_that_each_adds": [0.41, 0.01, 0.47, 0.05, 0.51, 0.7, 0.11, 0.37, 0.01, 0.09, 0.11, 0.0, 0.06, 0.25, 0.14, 0.04, 0.0, 0.02, 0.2, 0.0, 0.5, 0.21, 0.08, 0.05, 0.16, 0.22, 0.12, 0.39, 0.15, 0.04, 0.04, 0.0, 0.06, 0.08, 0.04, 0.0, 0.03, 0.2, 0.12, 0.02, 0.0, 0.02, 0.05, 0.0, 0.01, 0.05, 0.08, 0.02, 0.02, 0.16, 0.14, 0.01, 0.1, 0.01, 0.0, 0.01, 0.12, 0.03, 0.0, 0.06], "other_optical_frequencies_cm-1": [86, 91, 121, 126, 131, 138, 141, 176, 176, 185, 204, 212, 241, 249, 250, 279, 280, 283, 312, 346, 350, 362, 379, 397, 401, 413, 421, 424, 449, 477, 493, 502, 543, 566, 587, 614, 667, 681, 786, 912, 939, 949, 976, 982, 1017, 1034, 1055, 1077, 1102, 1125, 1136], "highest_polar_longitudinal_frequency_cm-1": 1199}, "measured": ["Measured on Ca2Zr(SiO3)4 (phase not stated): refractive index 1.653 (at 589 nm, least principal value)."], "ground_state": {"method": "r²SCAN", "program": "dft", "energy_above_hull_meV_per_atom": 12, "magnetic_order": "none"}, "notes_on_the_results": {"notes": ["Of the 6.97 that the ions add to the mean permittivity, 0.70 comes from the vibration at 123 cm⁻¹ (kinetic energy 68% Ca, 17% O and 12% Zr). The lowest vibration that adds 0.1 or more is at 65 cm⁻¹ (47% O, 19% Zr, 18% Si and 16% Ca), and adds 0.41. The polar vibrations' mean frequency, weighted by what each adds and taken over inverse squares, is 149 cm⁻¹.", "The lowest optical vibration's kinetic energy is 47% O, 19% Zr, 18% Si and 16% Ca, and the highest one's 81% O and 18% Si.", "The structure's symmetry forbids piezoelectricity."]}, "run_times": {"this_property": ["r²SCAN DFPT Γ-point phonons, permittivity and Born charges with their ground state (38 atoms, 20 k-points, further k-points of its own for the field's response): 2.2 min on 16 vCPUs (AMD EPYC)."]}}